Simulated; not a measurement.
{"material": "amorphous Fe₇₅B₁₅W₁₀", "nominal_atomic_percent": {"B": 15.0, "Fe": 75.0, "W": 10.0}, "how_its_cells_were_made": "The learned potential PET-OMat-S 1.0 cooled 4 melts of about 100 atoms (starting temperature 3300 to 3800 K) at 91 to 110 K/ps, with its pressure corrected to DFT's, to 45% of their starting temperature, and then to 300 K in a few ps. VASP, in r²SCAN at one k-point, with collinear spin from a ferromagnetic start, then relaxed each glass's atoms and volume at 0 K. So fast a quench leaves more disorder than a real glass has, and the composition may really crystallise or unmix.", "cell": "Number 3 of 4. One cell's values scatter about the glass's.", "atoms_in_the_cell": {"B": 14, "Fe": 73, "W": 10}, "structure": {"method": "A learned potential's quench, relaxed in r²SCAN by VASP.", "cubic_cell_side_angstrom": 10.332, "positions_angstrom": {"B": [[8.93, 5.75, 0.87], [7.72, 9.71, 10.18], [4.64, 2.07, 0.14], [10.3, 3.82, 7.78], [4.02, 8.93, 3.97], [10.13, 2.44, 3.37], [2.65, 10.13, 9.39], [5.89, 7.27, 1.05], [0.88, 8.35, 1.08], [4.68, 2.53, 3.65], [4.01, 8.93, 9.21], [5.4, 4.67, 9.76], [1.08, 9.24, 6.45], [4.68, 5.09, 8.25]], "Fe": [[4.37, 9.92, 5.74], [0.73, 4.69, 6.08], [1.4, 0.19, 0.74], [2.53, 4.93, 2.41], [9.39, 6.08, 7.59], [7.52, 9.61, 5.91], [2.03, 5.94, 4.61], [0.72, 7.01, 2.87], [7.71, 10.07, 1.88], [9.98, 8.49, 5.11], [1.72, 8.34, 9.55], [3.63, 7.44, 5.71], [8.99, 3.59, 1.65], [9.68, 9.51, 10.3], [0.51, 2.73, 9.91], [5.35, 6.72, 9.45], [5.48, 8.95, 2.42], [5.8, 3.97, 6.65], [1.41, 7.05, 6.68], [7.72, 1.96, 2.75], [6.49, 2.83, 4.7], [1.05, 0.69, 3.64], [2.71, 1.83, 9.85], [8.0, 10.26, 8.2], [2.54, 9.01, 2.25], [5.43, 6.34, 6.75], [2.01, 8.88, 4.62], [3.33, 6.85, 8.33], [8.46, 4.11, 6.63], [9.84, 1.17, 1.75], [6.94, 5.35, 8.26], [5.74, 7.93, 4.83], [6.16, 6.51, 2.89], [8.38, 1.5, 10.27], [4.63, 5.46, 1.34], [7.93, 7.76, 1.19], [9.5, 6.15, 5.03], [4.76, 2.93, 8.49], [0.05, 2.46, 5.52], [2.12, 6.57, 0.8], [1.46, 2.69, 1.81], [3.26, 4.86, 6.71], [6.06, 0.85, 9.52], [7.0, 5.5, 4.91], [2.03, 0.77, 5.98], [6.39, 4.02, 2.63], [9.49, 1.98, 8.04], [0.35, 4.52, 3.44], [5.63, 1.27, 1.89], [7.22, 2.62, 8.28], [5.99, 1.05, 6.96], [3.87, 0.72, 8.05], [10.05, 7.06, 10.2], [8.94, 0.47, 4.13], [7.75, 7.65, 9.06], [3.94, 7.84, 0.66], [2.78, 9.06, 7.42], [8.02, 1.74, 6.07], [9.91, 0.25, 6.31], [3.55, 0.68, 3.46], [8.63, 3.71, 4.24], [10.08, 9.2, 2.54], [7.72, 7.34, 6.54], [1.0, 0.38, 8.34], [0.49, 4.91, 1.0], [8.5, 5.78, 2.82], [3.64, 7.06, 3.15], [6.16, 0.36, 4.17], [3.93, 3.01, 1.87], [6.98, 5.49, 0.63], [3.97, 0.07, 0.66], [5.92, 8.99, 10.27], [6.5, 3.17, 0.29]], "W": [[8.87, 4.31, 9.46], [4.16, 2.25, 5.83], [1.16, 5.43, 8.77], [1.99, 2.84, 7.58], [5.55, 8.72, 7.59], [2.32, 3.11, 4.33], [3.13, 4.33, 9.96], [7.95, 8.18, 3.75], [4.5, 4.81, 4.29], [9.9, 8.49, 7.86]]}}, "density": {"method": "The volume that VASP's r²SCAN gave after the learned potential's quench.", "known_error": "Against 31 measured amorphous metals it was 3% high on average, and its root-mean-square error in a change was 9%.", "g_per_cm3": 9.13}}